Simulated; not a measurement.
{"formula": "Cr5Ge3", "space_group": "I4/mcm", "property": "relaxed structure and ground state", "method": {"name": "AM05", "program": "VASP 6.6.1", "in_general": "The crystal is relaxed with density functional theory in VASP, a plane-wave PAW code, using AM05, a GGA functional, with spin. DFT starts from a learned potential's guess (PET-MAD or PET-OMat) where that lies near the starting structure, and from the starting structure too where the guess goes far. A few collinear magnetic orders are tried wherever a moment survives, and the relaxation keeps the starting symmetry unless such an order lowers it. All this is at 0 K, for perfectly ordered crystals, without zero-point energy, spin–orbit coupling, a Hubbard U or long-range dispersion forces. VASP gives the energies, forces and stresses, and our own optimiser moves the atoms and the cell, with the stress corrected for the finite cutoff."}, "values": {"volume_Å3_per_atom": 12.23, "density_g_per_cm3": 8.11, "formation_energy_eV_per_atom": -0.057, "band_gap_eV": 0.0, "magnetic_order": "none"}, "structure": {"cell": {"a": 9.188, "c": 4.637}, "sites": [["Cr", "4b", 0, 0.5, 0.25], ["Cr", "16k", 0.0784, 0.2347, 0], ["Ge", "4a", 0, 0, 0.25], ["Ge", "8h", 0.1667, 0.6667, 0]], "relaxed_in": "AM05", "starting_structure": "a calculated one from the Materials Project", "before_relaxation": {"space_group": "I4/mcm", "cell": {"a": 9.321, "c": 4.717}, "sites": [["Cr", "4b", 0, 0.5, 0.25], ["Cr", "16k", 0.0782, 0.2351, 0], ["Ge", "4a", 0, 0, 0.25], ["Ge", "8h", 0.1666, 0.6666, 0]]}}, "notes_on_the_results": {"notes": ["Relaxed Cr₅Ge₃: space group I4/mcm, 16 atoms in the primitive cell, 12.23 Å³ per atom, 8.11 g/cm³", "Neighbours: Cr1 has 10 Cr (2 at 2.32 and 8 at 2.79 Å) and 4 Ge at 2.46 Å. Cr2 has 6 Ge at 2.42 to 2.62 Å and 5 Cr (1 at 2.43, 2 at 2.73 and 2 at 2.79 Å). Ge1 has 2 Ge at 2.32 Å (180° apart) and 8 Cr at 2.55 Å. Ge2 has 10 Cr at 2.42 to 2.62 Å.", "Formation energy: −0.057 eV per atom, from bcc Cr (space group Im-3m) and Ge (space group Fd-3m).", "Magnetism: no moments. No lower state came from starting with parallel or opposed spins.", "Band gap (AM05): none, so it is a metal. The density of states at the Fermi level, averaged over about 0.1 eV, is 0.88 per eV per atom."]}, "run_times": {"this_calculation": ["VASP, AM05 single point, 17 runs: from 62 s (16 atoms, 160 k-points, light settings) to 24 min (32 atoms, 80 k-points, spin-polarised, light settings) on 32 vCPUs, summing to 1.8 h.", "The learned potential PET-OMat, finite-difference Hessian to precondition DFT's relaxation, 6 runs (16 atoms): 8 to 10 s each on 4 vCPUs, summing to 58 s.", "VASP, AM05 relaxation, 6 runs (16 atoms): from 4.2 min (160 k-points, 3 steps) to 24 min (81 k-points, spin-polarised, 7 steps) on 32 vCPUs, summing to 80 min.", "VASP, AM05 single point with band energies (16 atoms, 320 k-points, bands at 82 k-points): 4.3 min on 32 vCPUs (Intel Xeon).", "Together these used 103 vCPU-hours."]}}